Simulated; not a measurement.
{"formula": "Y3MgIn4Te8", "space_group": "R-3m", "property": "Bader charges", "method": {"name": "r²SCAN+rVV10, with Bader's analysis of the density", "program": "our DFT code", "known_error": "In our tests on over 100 crystals, our DFT code's and VASP's mean charges of an element differed by 0.01 e in the median, and by about 0.3 e at most, in perchlorates, where our DFT code's match a calculation with all the electrons."}, "notes": ["A Bader charge is not an oxidation state: in a salt it's usually smaller, and in an alloy it also counts how the atoms share the space.", "Our own script averages the atoms' charges, and gives any maximum of the density on a bond between two like atoms of a non-metal or metalloid to those atoms.", "Electrons between the atoms, as in an electride, count as an atom's unless the density has a maximum there.", "The values leave out spin–orbit coupling."], "structure": {"cell": {"a": 8.713, "c": 23.254}, "sites": [["Y", "9d", 0.5, 0, 0.5], ["Mg", "3b", 0, 0, 0.5], ["In", "3a", 0, 0, 0], ["In", "9e", 0.5, 0, 0], ["Te", "6c", 0, 0, 0.2433], ["Te", "18h", 0.1642, 0.8358, 0.5746]], "relaxed_in": "r²SCAN+rVV10", "starting_structure": "a calculated one from the Alexandria database"}, "values": {"mean_charges_e": {"Y": 1.82, "Mg": 1.63, "In": 0.59, "Te": -1.18}, "mean_basin_volumes_Å3": {"Y": 16.6, "Mg": 7.2, "In": 27.4, "Te": 42.9}}, "ground_state": {"method": "r²SCAN+rVV10", "program": "our DFT code", "energy_above_hull_meV_per_atom": 53, "magnetic_order": "none"}, "run_times": {"this_property": ["Our DFT code, r²SCAN+rVV10 single point with Bader charges (16 atoms, 448 k-points): 40 s on 16 vCPUs (Intel Xeon)."]}}